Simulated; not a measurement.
{"formula": "LaPd2PtSi", "space_group": "I4mm", "property": "optical response and colour of a metal", "method": {"name": "r²SCAN", "program": "dft", "known_error": "In our tests on 21 metals, its reflectance near 633 nm missed the measured one by 4 percentage points in the median, but by 19 to 28 in copper, TiN and AuAl₂, and in an earlier test by 38 in VN."}, "notes": ["The spectrum is that of independent particles, without local fields or spin–orbit coupling. The free electrons' damping isn't calculated, but taken as 0.1 eV. The transitions between bands are smeared by 0.1 eV, and their lifetimes, which would smooth peaks and dips, are left out.", "A reflectance is a flat surface's at normal incidence, and the colour is that of its mirror reflection in daylight. They and ε are means over polarisations. The film is free-standing and has that mean ε, and the sunlight is AM1.5G. The sphere is far smaller than the wavelength, and a value for a range is a mean over photon energy.", "r²SCAN misplaces the f levels of La, so the transitions from or to them are unreliable.", "The lowest plasmon is taken as the first energy at which ε₁ rises through zero with an ε₂ under 2, or under 5 if that zero is sharp. The strongest peak of energy loss can lie far higher. Over 8 eV ε₁ often grazes zero, so the plasmon can be many eV wide, and another zero could have counted. Its energy hasn't been tested against measurement."], "values": {"unscreened_plasma_energy_of_free_electrons_eV": 3.94, "least_unscreened_plasma_energy_over_polarisations_eV": 3.53, "polarisation_of_plasmon_and_onset": "along c", "interband_onset_eV": null, "reflectance_percent": {"450 nm": 47, "550 nm": 51, "633 nm": 51, "650 nm": 50}, "permittivity_at_633_nm": {"ε1": 0.8, "ε2": 19}, "interband_ε2": {"0.5 eV": 67, "0.75 eV": 44, "1 eV": 35, "1.25 eV": 26, "1.5 eV": 19, "2 eV": 19, "3 eV": 14, "5 eV": 7.3}, "colour_CIELAB": {"L*": 76, "a*": 1, "b*": 3, "C*": 3}, "sunlight_absorbed_by_an_opaque_piece_percent": 42, "daylight_through_a_10_nm_film_percent": 27, "absorption_of_a_small_sphere_in_water_um2_per_um3": {"400 to 700 nm": 16, "700 to 1350 nm": 6.3}, "mean_interband_ε2_from_800_to_2500_nm": 36}, "structure": {"cell": {"a": 4.138, "c": 10.933}, "sites": [["La", "2a", 0, 0, 0], ["Pd", "4b", 0, 0.5, 0.2518], ["Pt", "2a", 0, 0, 0.5781], ["Si", "2a", 0, 0, 0.3642]], "relaxed_in": "r²SCAN", "starting_structure": "a guess, made by putting other elements into another crystal's structure, and relaxing or resizing it with learned potentials"}, "ground_state": {"method": "r²SCAN", "program": "dft", "energy_above_hull_meV_per_atom": 0, "magnetic_order": "none"}, "notes_on_the_results": {"notes": ["The free electrons' plasma energy is 3.94 eV (3.5 across c and 4.6 along c). The plasmon is given for light polarised along c, where the crystal conducts best. That polarisation's ε₁ first rises through zero at 1.83 eV, but with an ε₂ of 8.5 that is too damped to count as a plasmon. The lowest zero that is sharp, or has little loss, is the plasmon at 9.57 eV.", "For light polarised along c, the ε₂ of the transitions between bands is already over 1 at 0.3 eV, the lowest energy that is looked at, so no onset is given. A clear window, in which it stays under 1 just above the plasmon, is looked for only where the plasmon lies under 5 eV.", "At 633 nm, by axis, ε is −0.24 + 23i across c and 2.9 + 11i along c. Depending on the polarisation, it reflects 56% across c and 41% along c, a contrast of 15 points.", "Between 0.5 and 5 eV, a small sphere of it in water absorbs with its most prominent peak at 1.74 eV, where its cross-section for each volume is 13 μm² per μm³ and ε is −2.9 + 8.2i for the polarisation that absorbs most. By 5 eV that cross-section has risen further, to 63. The sphere's plasmon needs ε₁ near −3.5 and a small ε₂.", "From 1.95 eV to 3.63 eV, ε₁ is negative for one polarisation and positive for another, and that is the widest of several such stretches. But to count as hyperbolic it has to be larger in size than ε₂ in both, and no such range is 0.05 eV wide. Within that stretch it comes nearest at 3.48 eV, where ε is −2.5 + 11i across c and 2.3 + 12i along c."]}, "run_times": {"this_property": ["r²SCAN single point with independent-particle optics (5 atoms, 800 k-points, 55 empty bands, k·p interpolation between the k-points): 13 min on 4 vCPUs (AMD EPYC)."]}}